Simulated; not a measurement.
{"formula": "AuSc6S4", "space_group": "Cmcm", "property": "Bader charges", "method": {"name": "r²SCAN, with Bader's analysis of the density", "program": "our DFT code", "known_error": "In our tests on over 100 crystals, our DFT code's and VASP's mean charges of an element differed by 0.01 e in the median, and by about 0.3 e at most, in perchlorates, where our DFT code's match a calculation with all the electrons."}, "notes": ["Sites are numbered by element in the order of the structure's list, and are given only where an element's atoms differ by 0.05 e or more.", "A Bader charge is not an oxidation state: in a salt it's usually smaller, and in an alloy it also counts how the atoms share the space.", "Our own script averages the atoms' charges, and gives any maximum of the density on a bond between two like atoms of a non-metal or metalloid to those atoms.", "Electrons between the atoms, as in an electride, count as an atom's unless the density has a maximum there.", "The values leave out spin–orbit coupling."], "structure": {"cell": {"a": 3.652, "b": 12.114, "c": 18.816}, "sites": [["Au", "4c", 0, 0.1647, 0.25], ["Sc", "4a", 0, 0, 0], ["Sc", "4c", 0, 0.8396, 0.25], ["Sc", "8f", 0, 0.2732, 0.0872], ["Sc", "8f", 0, 0.4509, 0.6639], ["S", "8f", 0, 0.0885, 0.6233], ["S", "8f", 0, 0.3607, 0.5403]], "relaxed_in": "r²SCAN", "starting_structure": "a calculated one from the Alexandria database"}, "values": {"mean_charges_e": {"Au": -2.52, "Sc": 1.52, "S": -1.65}, "charges_of_unlike_sites_e": {"Sc1": 1.63, "Sc2": 1.48, "Sc3": 1.61, "Sc4": 1.4, "S1": -1.68, "S2": -1.62}, "mean_basin_volumes_Å3": {"Au": 37.1, "Sc": 12.1, "S": 24.6}}, "ground_state": {"method": "r²SCAN", "program": "our DFT code", "energy_above_hull_meV_per_atom": 0, "magnetic_order": "none"}, "run_times": {"this_property": ["Our DFT code, r²SCAN single point with Bader charges (22 atoms, 216 k-points): 26 s on 16 vCPUs (AMD EPYC)."]}}